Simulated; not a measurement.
{"formula": "NiCrO4·H2O", "space_group": "C2/c", "property": "Bader charges", "method": {"name": "r²SCAN+U (U = 2.4 eV on Ni and 1 eV on Cr), with Bader's analysis of the density", "program": "our DFT code", "known_error": "In our tests on over 100 crystals, our DFT code's and VASP's mean charges of an element differed by 0.01 e in the median, and by about 0.3 e at most, in perchlorates, where our DFT code's match a calculation with all the electrons."}, "notes": ["Sites are numbered by element in the order of the structure's list, and are given only where an element's atoms differ by 0.05 e or more.", "A Bader charge is not an oxidation state: in a salt it's usually smaller, and in an alloy it also counts how the atoms share the space.", "Our own script averages the atoms' charges, and gives any maximum of the density on a bond between two like atoms of a non-metal or metalloid to those atoms.", "The remaining notes are on the crystal's structure and ground state.", "In our tests on oxides of divalent Mn or Ni, the gap in r²SCAN with a U was mostly too narrow, by up to 1.8 eV.", "r²SCAN+U can choose the wrong magnetic order, or give one to a crystal that really has none."], "structure": {"cell": {"a": 6.882, "b": 8.118, "c": 7.603, "beta": 116.98}, "sites": [["Ni", "4a", 0, 0, 0], ["Cr", "4e", 0, 0.3297, 0.25], ["O", "4e", 0, 0.8765, 0.25], ["O", "8f", 0.1154, 0.2132, 0.1453], ["O", "8f", 0.1898, 0.4435, 0.4163], ["H", "8f", 0.1292, 0.1966, 0.8007]], "relaxed_in": "r²SCAN+U (U = 2.4 eV on Ni and 1 eV on Cr)", "starting_structure": "a calculated one from the Open Quantum Materials Database"}, "values": {"mean_charges_e": {"Ni": 1.44, "Cr": 2.22, "O": -0.99, "H": 0.65}, "charges_of_unlike_sites_e": {"O1": -1.22, "O2": -0.96, "O3": -0.91}, "mean_basin_volumes_Å3": {"Ni": 8.7, "Cr": 7.1, "O": 15.1, "H": 1.7}}, "ground_state": {"method": "r²SCAN+U", "program": "our DFT code", "energy_above_hull_meV_per_atom": 0, "magnetic_order": "antiferromagnetic"}, "run_times": {"this_property": ["Our DFT code, r²SCAN+U single point with Bader charges (18 atoms, 243 k-points, spin-polarised): 64 s on 16 vCPUs (Intel Xeon)."]}}